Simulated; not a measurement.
{"formula": "Mg3NiCu2", "space_group": "Cmmm", "property": "orbital make-up of the electronic states", "method": {"name": "r²SCAN, with Löwdin's projections of the states", "program": "our DFT code", "known_error": "In our tests on 61 crystals, our DFT code and VASP agreed within 0.05 eV on a centre and 1 point on a share nine times in ten, but another choice of orbitals often changes a share by 10 to 60% of itself, and typically moves a centre by 0.1 eV, or by 0.3 for an early metal's d and 0.7 for a metal's p."}, "notes": ["Our DFT code projects the states on free atoms' orbitals, made orthogonal by Löwdin's method, and our own script averages over energy, so counts and shares are approximate.", "A shell's centre is the mean energy of the middle 80% of its filled states, over all its element's atoms, and its marks are the means around their 10% and 90% points. Its count includes its share of the bonds, so a formally empty shell has one too.", "Energies are from the Fermi level, and states are counted down to −12 eV. A shell may have gaps between its marks, so its centre is a mean and needn't be a level. Weight in a distant band can pull a mark far out, and the centre too.", "Densities of states are of both spins, and are converged to about 5%, except beside narrow peaks and in dips. Those at the Fermi level are averaged over about 0.1 eV, so beside a steep edge they take in its tail."], "caution": "Some of these results are doubtful; see the notes after them.", "structure": {"cell": {"a": 4.36, "b": 13.098, "c": 3.084}, "sites": [["Mg", "2a", 0, 0, 0], ["Mg", "4i", 0, 0.3379, 0], ["Ni", "2c", 0.5, 0, 0.5], ["Cu", "4j", 0, 0.1683, 0.5]], "relaxed_in": "r²SCAN", "starting_structure": "a calculated one from the Alexandria database"}, "values": {"filled_shells": {"Ni 3d": {"electrons_per_atom": 9.1, "centre_eV": -1.48, "lower_mark_eV": -2.3, "upper_mark_eV": -0.8}, "Cu 3d": {"electrons_per_atom": 9.9, "centre_eV": -3.2, "lower_mark_eV": -3.8, "upper_mark_eV": -2.6}}, "states_at_the_fermi_level_per_eV_per_atom": 0.37, "mean_states_per_eV_per_atom_in_ranges_from_the_fermi_level": {"−1.5 to 0 eV": 0.86, "−0.3 to 0 eV": 0.44, "0 to 0.3 eV": 0.35, "0 to 1.5 eV": 0.29}, "shares_at_the_fermi_level_percent": {"Ni 3d": 28, "Cu 3d": 5, "the rest": 66}, "states_at_the_fermi_level_per_eV_per_atom_of_its_element": {"Ni 3d": 0.63, "Cu 3d": 0.061}}, "ground_state": {"method": "r²SCAN", "program": "our DFT code", "energy_above_hull_meV_per_atom": 62, "magnetic_order": "none"}, "notes_on_the_results": {"notes": ["Within 1.5 eV of the Fermi level the density of states, per eV and atom and averaged over about 0.1 eV, is highest (2.01) at −1.35 eV. It stays above half of that from −1.93 to −1.07 eV, which reaches beyond those 1.5 eV. Within 1.5 eV of the Fermi level it is lowest (0.25) at +1.05 eV.", "The rest of the states lies in shells that aren't named, such as most elements' outer s, or in no orbital, as between the atoms. At the Fermi level it is so large that the named shells are a poor description. Most metals' empty p shells aren't projected on, so their neighbours' counts and shares take in part of that weight."]}, "run_times": {"this_property": ["Our DFT code, r²SCAN single point with density of states (6 atoms, 972 k-points, 5,376-point k-mesh for the density of states): 21 s on 16 vCPUs (AMD EPYC)."]}}